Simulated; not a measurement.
{"formula": "Sc3Co8Sn", "space_group": "P3m1", "property": "electric field gradients and quadrupole couplings", "method": {"name": "r²SCAN", "program": "dft", "known_error": "In our tests on 74 crystals, none a known magnet or with a U, 83 quadrupole couplings lay typically 10% from the measured ones, but small ones can be far off, and in four salts with nearly degenerate d orbitals Fe's Mössbauer splittings were mostly 1.6 to 3 times too large."}, "notes": ["The gradients are for atoms at rest. Vzz is the tensor's principal value of largest size. A coupling is the size of eQVzz/h, for the isotope's tabulated quadrupole moment Q (Stone, IAEA, INDC(NDS)-0833, 2021). A site's number counts its element's sites in the structure's order.", "Spin–orbit coupling is left out, which can move the gradients at and beside Sn. In our tests it moved some heavy elements' by next to nothing, and Bi's in Bi₂Se₃ by over half.", "The remaining notes are on the crystal's structure and ground state.", "r²SCAN puts the magnetic metals Cr, Fe and Co too low in energy beside many of their compounds, so one that has been made can seem unstable, most of all where that element is among its competing phases.", "r²SCAN can give a metal moments that are too large, or that the real one lacks, and can choose the wrong order."], "caution": "The crystal's structure or ground state is in some doubt; see the notes after the results.", "values": {"sites": {"Sc1": {"Vzz_1e21_V_per_m2": -0.15, "asymmetry": 0.01, "Vzz_axis": "towards a neighbouring Sc", "isotope": "45Sc", "quadrupole_coupling_size_MHz": 0.774, "highest_NQR_line_MHz": 0.166}, "Sc2": {"Vzz_1e21_V_per_m2": -0.65, "asymmetry": 0.09, "Vzz_axis": "towards a neighbouring Sc", "isotope": "45Sc", "quadrupole_coupling_size_MHz": 3.47, "highest_NQR_line_MHz": 0.744}, "Sc3": {"Vzz_1e21_V_per_m2": 0.2, "asymmetry": 0.0, "Vzz_axis": "at 77° to its shortest bond (to Co)", "isotope": "45Sc", "quadrupole_coupling_size_MHz": 1.07, "highest_NQR_line_MHz": 0.229}, "Co1": {"Vzz_1e21_V_per_m2": -5.48, "asymmetry": 0.22, "isotope": "59Co", "quadrupole_coupling_size_MHz": 55.6, "highest_NQR_line_MHz": 11.9}, "Co2": {"Vzz_1e21_V_per_m2": -4.33, "asymmetry": 0.27, "isotope": "59Co", "quadrupole_coupling_size_MHz": 44.0, "highest_NQR_line_MHz": 9.35}, "Co3": {"Vzz_1e21_V_per_m2": -3.01, "asymmetry": 0.13, "isotope": "59Co", "quadrupole_coupling_size_MHz": 30.6, "highest_NQR_line_MHz": 6.54}, "Co4": {"Vzz_1e21_V_per_m2": -4.1, "asymmetry": 0.35, "isotope": "59Co", "quadrupole_coupling_size_MHz": 41.7, "highest_NQR_line_MHz": 8.82}, "Sn": {"Vzz_1e21_V_per_m2": 0.77, "asymmetry": 0.66}}}, "structure": {"cell": {"a": 4.851, "c": 8.113}, "sites": [["Sc", "1a", 0, 0, 0], ["Sc", "1a", 0, 0, 0.3778], ["Sc", "1b", "1/3", "2/3", 0.5127], ["Co", "1c", "2/3", "1/3", 0.435], ["Co", "1c", "2/3", "1/3", 0.9442], ["Co", "3d", 0.4983, 0.5017, 0.1924], ["Co", "3d", 0.8346, 0.1654, 0.6883], ["Sn", "1b", "1/3", "2/3", 0.8811]], "relaxed_in": "r²SCAN", "starting_structure": "a calculated one from the Alexandria database"}, "ground_state": {"method": "r²SCAN", "program": "dft", "energy_above_hull_meV_per_atom": 27, "magnetic_order": "ferromagnetic"}, "notes_on_the_results": {"notes": ["At Sc1, a coarser mesh of k-points changes the gradient by 5%.", "At Co1, Co2, Co3, Co4 and Sn, a coarser mesh of k-points may change the gradient by up to a quarter, or by 0.04 × 10²¹ V/m² where it is small.", "The gradients are those of the magnetic state, whose order, uneven filling of the orbitals or slight distortion can give a site a gradient or an asymmetry that the structure's symmetry forbids. Where it makes a site's atoms differ, the largest is given. Vzz runs from −3.01 to −2.83 at Co3 and from −4.10 to −3.95 at Co4. An NQR line leaves out the hyperfine field of that order, which would split it.", "The remaining notes are on the crystal's structure and ground state.", "In its magnetic order, a distortion strains the crystal by up to 0.5% and shifts atoms by up to 0.04 Å, which is averaged out in the structure that is given."]}, "run_times": {"this_property": ["r²SCAN single point with electric field gradients, 2 runs (12 atoms, spin-polarised): 2.3 min (504 k-points) and 5.0 min (1,183 k-points) on 16 vCPUs (AMD EPYC)."]}}